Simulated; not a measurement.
{"material": "amorphous SiO₂/largely crystalline HfO₂ with an oxide layer of Sc, at 10.9×10¹⁴ cations/cm²", "family": "thinner and thicker dipole layers between amorphous silica and largely crystalline hafnia", "design": {"dopant": "Sc", "codopant": null, "share": 50, "cations": 12}, "added_cations_1e14_per_cm2": {"Sc": 10.88}, "method": "Learned potentials made this structure. NEP89 quenched the two films, and PET-MAD relaxed them, and then, with every mass set to 25 u, melted the middle of the stack at 5000 K, held it at 3200 K for 4.5 ps, cooled it to 1400 K in 9 ps and then to 100 K, and relaxed it. r²SCAN at 500 eV (PAW, Γ point, dipole correction) then relaxed it for up to 12 steps, towards 0.12 eV/Å. Atoms tagged 0 stayed where the potentials put them, and those tagged 2 moved as one body. The undoped stacks' and crystalline oxides' values were calculated beforehand in the DFT code, with the same PAW files. A threshold shift is the vacuum step of a blank, which is the same stack with a layer of HfO₂, less this stack's. The blank's layer has as many cations as this one. What HSE06 adds to the blank is taken from a blank with eight. No cell was tested for whether bonds still join the silica to the hafnia.", "check_against_measurements": "At this dose the method failed its check. With La, Al and Y, mean shifts from the blank were 0.37 V off, where predicting no shift gives 0.29, though the three came out in the measured order. From the stack with no layer, which wasn't the check's zero, they were 0.20 V off. The measured values were interpolated or scaled from other doses, and the other elements and quantities are unchecked at this one. Measured with Sc alone, in other stacks: −0.05 V for a whole film of its oxide, with fixed charge taken out (Adachi et al., ECS Transactions 11(4), 157, 2007).", "limits": "There is no silicon channel, gate metal or fixed charge, and the layer was put at the interface by hand. The potentials have no explicit long-range electrostatics. PET-MAD's energies favour large dipoles more than r²SCAN's do, so it probably exaggerates differences between layers. The slab's free faces can set its gap. The melt's height is fixed by an assumed volume for each oxide, which the added thickness mostly repeats.", "note": "This is one small glass. Its step scatters from glass to glass by 0.6 to 1.2 V, depending on the layer, so only the mean of many is a prediction. A state's shares are as the DFT code divides it among the atoms, and another division would give other shares.", "zero_of_the_shifts": "The blank only adds HfO₂ to HfO₂, which should shift nothing, yet its vacuum step lies 0.41 ± 0.05 V from that of the stack with no layer, for an unknown cause. So the zero of these shifts is unsure by about that much, and those from the blank were mostly more negative than the measured ones. This layer's mean shift is negative from the blank and positive from the stack with no layer, so the calculation doesn't show which way it moves a threshold.", "threshold_shift_of_all_cells_V": {"mean": -0.152, "standard_error": 0.078, "cells": 127, "mean_from_the_stack_with_no_layer": 0.263}, "r2SCAN": {"vacuum_step_hafnia_less_silica_eV": -2.161, "slab_gap_eV": 3.65, "highest_filled_state_shares": {"Si": 0.04, "O": 0.94, "Hf": 0.0, "Sc": 0.02}, "lowest_empty_state_shares": {"Si": 0.0, "O": 0.39, "Hf": 0.61, "Sc": 0.0}, "threshold_shift_V": -0.067, "largest_force_left_eV_per_angstrom": 0.09, "dopants": {"Sc": {"effective_coordination_number": 5.16, "oxygen_bond_angstrom": 2.086, "share_of_its_oxygens_on_Si": 0.37, "share_of_its_oxygens_on_Hf": 0.55}}, "Si_O_Si_bridges": 42, "oxygens_on_one_Si": 12, "O_O_bonds": 0}, "structure_from_the_learned_potentials": {"cell_angstrom": [10.5, 10.5, 30.0], "elements": "Si O O O O O O Si O Si O O Si O Si Si O O O O O O O Si O Si Si Si O Si O O Si O Si O O O Si Si O O O O O O Si Si O O O O O O Si Si O O O O O Si Si O O O O Si O Si O Si O Hf Hf O Hf Hf Hf O O Hf Hf O O Hf Hf O Hf O O O O O O O Hf O Hf Hf O O O Hf O O O O O O Hf O O Hf O O O Hf O O O Hf O O O Hf O Hf O O O O O O O Hf Hf O Hf Hf O O O O O Sc O Sc Sc O O O Sc Sc O O O Sc Sc Sc O O O Sc O O O Sc Sc O O O O Sc", "tags": "000101010101000101100110101010011100000101101001111000110010110010111110122221212221221211212122211112212211221111111222222112211121212112212111111111111111111111111111111111", "positions_angstrom": [[4.192, 7.309, 6.576], [10.113, 2.678, 7.252], [5.676, 0.878, 5.454], [5.925, 3.423, 11.444], [7.445, 2.252, 6.959], [5.823, 1.329, 13.036], [2.158, 2.069, 6.73], [5.443, 0.713, 14.468], [2.629, 6.923, 6.348], [2.418, 3.454, 12.651], [1.363, 6.406, 8.676], [2.76, 7.302, 10.867], [7.486, 5.762, 8.91], [6.693, 7.176, 8.797], [5.198, 10.013, 6.273], [8.177, 0.347, 10.105], [8.448, 8.192, 6.709], [7.658, 5.002, 10.31], [8.48, 7.16, 11.31], [10.499, 6.681, 6.308], [5.989, 3.708, 5.586], [3.614, 4.45, 12.163], [0.355, 8.208, 10.646], [3.377, 1.341, 7.526], [8.537, 0.886, 14.452], [1.363, 6.176, 7.048], [9.161, 1.123, 12.951], [5.959, 2.256, 6.336], [5.932, 1.711, 15.67], [1.162, 3.162, 7.412], [6.44, 9.789, 7.294], [9.087, 4.957, 12.57], [1.27, 6.952, 10.237], [8.984, 10.492, 11.588], [8.837, 1.728, 7.556], [5.156, 6.067, 6.216], [8.263, 9.516, 9.112], [6.666, 4.734, 7.956], [5.213, 7.354, 9.414], [0.144, 5.463, 12.509], [4.788, 8.552, 5.67], [4.008, 3.352, 9.836], [4.966, 5.811, 10.162], [4.737, 2.256, 7.436], [6.733, 0.9, 10.64], [1.644, 3.34, 8.967], [6.424, 5.077, 6.362], [6.632, 2.029, 11.822], [8.174, 2.298, 12.332], [2.56, 2.533, 13.973], [1.087, 4.291, 13.19], [8.926, 6.031, 8.226], [8.643, 1.626, 9.164], [3.774, 10.405, 6.942], [4.694, 4.366, 10.896], [7.919, 5.731, 11.731], [4.245, 7.67, 8.173], [7.83, 5.786, 5.861], [5.034, 8.465, 10.554], [1.404, 4.589, 6.725], [9.704, 6.817, 18.6], [5.975, 7.141, 13.378], [8.938, 6.659, 6.716], [8.978, 0.225, 6.944], [0.245, 1.258, 13.155], [2.813, 1.052, 9.023], [0.728, 5.597, 11.007], [2.657, 2.474, 9.862], [2.182, 2.365, 11.42], [3.742, 8.394, 11.58], [6.488, 5.814, 12.567], [8.029, 9.513, 7.502], [4.362, 7.167, 20.565], [9.563, 1.659, 24.12], [4.316, 9.492, 23.019], [0.817, 8.053, 24.543], [6.064, 1.657, 24.12], [0.878, 2.828, 15.289], [9.563, 6.908, 24.119], [4.51, 9.325, 17.076], [2.565, 8.376, 22.726], [7.813, 9.495, 23.022], [2.565, 6.905, 24.116], [4.342, 4.528, 20.809], [0.811, 5.613, 24.485], [0.814, 4.242, 23.017], [9.592, 5.663, 20.36], [7.809, 5.615, 24.492], [2.354, 0.548, 20.386], [0.783, 9.703, 20.906], [7.816, 2.807, 24.546], [5.919, 7.147, 18.462], [6.065, 3.128, 22.73], [4.322, 10.096, 20.705], [7.816, 8.056, 24.546], [4.314, 8.054, 24.545], [7.813, 4.245, 23.02], [0.758, 4.432, 20.849], [7.952, 8.014, 18.457], [6.254, 0.515, 20.431], [7.776, 9.774, 20.999], [2.565, 3.125, 22.725], [4.312, 2.804, 24.544], [4.288, 8.627, 18.933], [7.81, 0.366, 24.494], [9.552, 0.406, 22.535], [0.571, 5.957, 16.223], [2.944, 2.193, 19.419], [0.817, 2.804, 24.544], [2.56, 0.401, 22.534], [2.592, 6.054, 20.463], [6.255, 9.675, 18.949], [2.637, 7.224, 18.604], [4.313, 3.618, 18.927], [9.487, 9.446, 18.976], [7.428, 4.179, 16.855], [9.573, 3.657, 15.448], [0.815, 9.492, 23.018], [9.563, 8.38, 22.731], [6.06, 0.405, 22.534], [0.811, 0.363, 24.487], [4.314, 4.243, 23.017], [2.561, 5.651, 22.533], [9.537, 4.155, 18.741], [1.548, 3.584, 16.975], [6.065, 6.905, 24.119], [6.058, 5.654, 22.533], [6.105, 6.001, 20.429], [0.516, 1.548, 19.898], [7.853, 4.482, 20.847], [4.315, 0.362, 24.49], [7.188, 8.195, 13.246], [6.066, 8.378, 22.731], [5.714, 2.038, 19.086], [9.552, 5.655, 22.534], [7.649, 3.163, 18.846], [9.504, 0.31, 20.447], [9.564, 3.129, 22.731], [2.565, 1.656, 24.117], [0.811, 8.38, 18.912], [4.314, 5.612, 24.489], [2.453, 9.706, 18.955], [7.942, 6.818, 16.736], [0.814, 7.004, 20.531], [7.99, 1.641, 17.469], [6.059, 5.711, 16.873], [5.861, 6.871, 15.008], [9.617, 8.383, 12.19], [0.911, 7.671, 15.151], [4.479, 7.77, 12.988], [2.903, 7.086, 15.723], [2.511, 4.738, 18.979], [9.817, 10.126, 16.188], [7.614, 8.32, 15.172], [1.989, 9.197, 14.401], [0.543, 1.127, 16.059], [9.55, 8.772, 14.683], [7.904, 2.504, 15.7], [2.217, 0.341, 13.339], [2.452, 5.632, 17.001], [3.896, 0.308, 14.499], [6.169, 4.625, 18.954], [4.332, 4.655, 17.142], [6.252, 0.101, 17.05], [6.072, 9.795, 15.038], [3.078, 9.797, 11.891], [7.897, 9.433, 16.886], [3.864, 8.734, 15.169], [1.062, 3.278, 19.014], [0.245, 6.883, 13.269], [8.015, 1.705, 20.251], [0.561, 8.721, 16.951], [7.84, 7.021, 20.317], [9.378, 5.263, 16.875]]}, "structure_after_r2SCAN": {"cell_angstrom": [10.5, 10.5, 30.0], "elements": "Si O O O O O O Si O Si O O Si O Si Si O O O O O O O Si O Si Si Si O Si O O Si O Si O O O Si Si O O O O O O Si Si O O O O O O Si Si O O O O O Si Si O O O O Si O Si O Si O Hf Hf O Hf Hf Hf O O Hf Hf O O Hf Hf O Hf O O O O O O O Hf O Hf Hf O O O Hf O O O O O O Hf O O Hf O O O Hf O O O Hf O O O Hf O Hf O O O O O O O Hf Hf O Hf Hf O O O O O Sc O Sc Sc O O O Sc Sc O O O Sc Sc Sc O O O Sc O O O Sc Sc O O O O Sc", "tags": "000101010101000101100110101010011100000101101001111000110010110010111110122221212221221211212122211112212211221111111222222112211121212112212111111111111111111111111111111111", "positions_angstrom": [[4.192, 7.309, 6.576], [10.113, 2.678, 7.252], [5.676, 0.878, 5.454], [5.919, 3.505, 11.342], [7.445, 2.252, 6.959], [5.688, 1.429, 12.827], [2.158, 2.069, 6.73], [5.332, 0.865, 14.27], [2.629, 6.923, 6.348], [2.404, 3.539, 12.585], [1.363, 6.406, 8.676], [2.718, 7.384, 10.805], [7.486, 5.762, 8.91], [6.693, 7.176, 8.797], [5.198, 10.013, 6.273], [8.151, 0.355, 10.064], [8.448, 8.192, 6.709], [7.656, 4.993, 10.297], [8.472, 7.171, 11.246], [10.499, 6.681, 6.308], [5.989, 3.708, 5.586], [3.594, 4.522, 12.096], [0.32, 8.276, 10.56], [3.377, 1.341, 7.526], [8.507, 0.991, 14.341], [1.363, 6.176, 7.048], [9.124, 1.224, 12.842], [5.959, 2.256, 6.336], [5.835, 1.89, 15.435], [1.162, 3.162, 7.412], [6.44, 9.789, 7.294], [9.045, 4.992, 12.543], [1.233, 7.012, 10.191], [8.965, 10.567, 11.543], [8.837, 1.728, 7.556], [5.156, 6.067, 6.216], [8.263, 9.516, 9.112], [6.666, 4.734, 7.956], [5.213, 7.354, 9.414], [0.09, 5.515, 12.424], [4.788, 8.552, 5.67], [3.994, 3.372, 9.79], [4.934, 5.849, 10.138], [4.737, 2.256, 7.436], [6.696, 0.915, 10.543], [1.644, 3.34, 8.967], [6.424, 5.077, 6.362], [6.586, 2.089, 11.672], [8.105, 2.367, 12.232], [2.557, 2.644, 13.911], [1.055, 4.356, 13.098], [8.926, 6.031, 8.226], [8.643, 1.626, 9.164], [3.774, 10.405, 6.942], [4.663, 4.406, 10.828], [7.888, 5.768, 11.691], [4.245, 7.67, 8.173], [7.83, 5.786, 5.861], [5.037, 8.516, 10.497], [1.404, 4.589, 6.725], [9.645, 7.02, 18.313], [5.893, 7.268, 13.205], [8.938, 6.659, 6.716], [8.978, 0.225, 6.944], [0.196, 1.44, 13.058], [2.813, 1.052, 9.023], [0.689, 5.648, 10.941], [2.662, 2.474, 9.837], [2.197, 2.39, 11.402], [3.695, 8.51, 11.446], [6.447, 5.893, 12.506], [8.029, 9.513, 7.502], [4.302, 7.393, 20.288], [9.503, 1.907, 23.808], [4.255, 9.74, 22.707], [0.756, 8.301, 24.231], [6.004, 1.905, 23.808], [0.82, 2.935, 15.111], [9.503, 7.156, 23.806], [4.462, 9.518, 16.818], [2.505, 8.623, 22.414], [7.752, 9.743, 22.71], [2.504, 7.153, 23.804], [4.294, 4.75, 20.511], [0.75, 5.86, 24.173], [0.754, 4.489, 22.705], [9.529, 5.879, 20.052], [7.749, 5.863, 24.18], [2.289, 0.758, 20.068], [0.721, 9.921, 20.603], [7.755, 3.055, 24.234], [5.861, 7.366, 18.193], [6.004, 3.375, 22.418], [4.259, 10.317, 20.4], [7.755, 8.304, 24.234], [4.253, 8.301, 24.232], [7.752, 4.493, 22.708], [0.7, 4.656, 20.553], [7.903, 8.219, 18.173], [6.201, 0.738, 20.127], [7.72, 9.998, 20.696], [2.504, 3.373, 22.413], [4.252, 3.052, 24.232], [4.224, 8.847, 18.657], [7.749, 0.614, 24.182], [9.492, 0.654, 22.223], [0.517, 6.112, 15.99], [2.891, 2.412, 19.151], [0.756, 3.051, 24.232], [2.499, 0.649, 22.222], [2.532, 6.283, 20.159], [6.211, 9.888, 18.671], [2.583, 7.438, 18.322], [4.249, 3.827, 18.632], [9.423, 9.653, 18.684], [7.356, 4.375, 16.569], [9.524, 3.79, 15.258], [0.754, 9.739, 22.706], [9.502, 8.628, 22.419], [5.999, 0.652, 22.222], [0.75, 0.61, 24.175], [4.254, 4.49, 22.705], [2.5, 5.899, 22.221], [9.465, 4.361, 18.46], [1.512, 3.76, 16.746], [6.004, 7.153, 23.807], [5.998, 5.902, 22.22], [6.04, 6.226, 20.121], [0.461, 1.751, 19.588], [7.781, 4.702, 20.549], [4.254, 0.61, 24.178], [7.07, 8.344, 13.009], [6.005, 8.626, 22.419], [5.653, 2.258, 18.796], [9.491, 5.903, 22.221], [7.578, 3.375, 18.552], [9.447, 0.526, 20.136], [9.503, 3.377, 22.419], [2.504, 1.904, 23.805], [0.749, 8.587, 18.61], [4.253, 5.859, 24.177], [2.386, 9.924, 18.644], [7.887, 7.011, 16.464], [0.749, 7.223, 20.234], [7.914, 1.845, 17.191], [5.995, 5.908, 16.627], [5.776, 7.071, 14.837], [9.576, 8.459, 12.097], [0.856, 7.83, 14.92], [4.386, 7.882, 12.864], [2.834, 7.257, 15.48], [2.46, 4.953, 18.7], [9.74, 10.321, 15.887], [7.548, 8.5, 14.917], [1.904, 9.333, 14.125], [0.501, 1.278, 15.962], [9.481, 8.926, 14.358], [7.811, 2.717, 15.431], [2.177, 0.485, 13.114], [2.395, 5.808, 16.736], [3.8, 0.431, 14.322], [6.103, 4.85, 18.649], [4.269, 4.845, 16.855], [6.213, 0.296, 16.79], [6.013, 9.969, 14.804], [3.072, 9.939, 11.693], [7.849, 9.621, 16.609], [3.805, 8.884, 14.929], [1.005, 3.484, 18.735], [0.188, 6.945, 13.144], [7.96, 1.918, 19.942], [0.458, 8.891, 16.668], [7.785, 7.231, 20.029], [9.31, 5.445, 16.599]]}, "run_times": ["melt and quench of 2 cells with the learned potential PET-MAD, 64 runs (174 atoms): 2,165 to 7,647 s each on 4 vCPUs (AMD EPYC, Intel Xeon).", "r²SCAN relaxation, 128 runs (174 atoms): 92 to 1,336 s each on 16 vCPUs (AMD EPYC, Intel Xeon).", "HSE06 single point, 4 runs (174 atoms): 486 to 856 s each on 16 vCPUs (AMD EPYC, Intel Xeon)."]}